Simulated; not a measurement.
{"material": "amorphous SiO₂/largely crystalline HfO₂ with an oxide layer of 50% Ba and 50% Li", "family": "dipole layers between amorphous silica and largely crystalline hafnia", "design": {"dopant": "Li", "codopant": "Ba", "share": 50}, "added_cations_1e14_per_cm2": {"Ba": 3.63, "Li": 3.63}, "method": "Learned potentials made this structure. NEP89 quenched the two films, and PET-MAD relaxed them, and then, with every mass set to 25 u, melted the middle of the stack at 5000 K, held it at 3200 K for 4.5 ps, cooled it to 1400 K in 9 ps and then to 100 K, and relaxed it. r²SCAN at 500 eV (PAW, Γ point, dipole correction) then relaxed it for up to 12 steps, towards 0.12 eV/Å. Atoms tagged 0 stayed where the potentials put them, and those tagged 2 moved as one body. The undoped stacks' and crystalline oxides' values were calculated beforehand in the DFT code, with the same PAW files. A threshold shift is the vacuum step of a blank, which is the same stack with a layer of HfO₂, less this stack's.", "check_against_measurements": "This method missed its check: for six elements, differences between mean shifts were 0.32 V off, where 0.25 was allowed and predicting no change gives 0.44. That supports a large change's direction, and not its size. The other quantities are unchecked. No measured shift was compared for Ba. No measured shift was compared for Li.", "limits": "There is no silicon channel, gate metal or fixed charge, and the layer was put at the interface by hand. The potentials have no explicit long-range electrostatics. PET-MAD's energies favour large dipoles more than r²SCAN's do, so it probably exaggerates differences between layers. The slab's free faces can set its gap. The melt's height is fixed by an assumed volume for each oxide, which the added thickness mostly repeats.", "note": "This is one small glass. Its step scatters from glass to glass by 0.6 to 1.2 V, depending on the layer, so only the mean of many is a prediction. A state's shares are as the DFT code divides it among the atoms, and another division would give other shares.", "zero_of_the_shifts": "The blank only adds HfO₂ to HfO₂, which should shift nothing, yet its vacuum step lies 0.26 ± 0.05 V from that of the stack with no layer, for an unknown cause. So the zero of these shifts is unsure by about that much, and those from the blank were mostly more negative than the measured ones.", "threshold_shift_of_all_cells_V": {"mean": -1.158, "standard_error": 0.077, "cells": 126, "mean_from_the_stack_with_no_layer": -0.893}, "r2SCAN": {"vacuum_step_hafnia_less_silica_eV": -0.374, "slab_gap_eV": 4.408, "highest_filled_state_shares": {"O": 0.94, "Si": 0.03, "Hf": 0.0, "Li": 0.02, "Ba": 0.02}, "lowest_empty_state_shares": {"O": 0.51, "Si": 0.06, "Hf": 0.31, "Li": 0.04, "Ba": 0.08}, "threshold_shift_V": -1.403, "largest_force_left_eV_per_angstrom": 0.448, "dopants": {"Ba": {"effective_coordination_number": 5.16, "oxygen_bond_angstrom": 2.703, "share_of_its_oxygens_on_Si": 0.8, "share_of_its_oxygens_on_Hf": 0.4}, "Li": {"effective_coordination_number": 3.09, "oxygen_bond_angstrom": 1.937, "share_of_its_oxygens_on_Si": 0.58, "share_of_its_oxygens_on_Hf": 0.58}}, "Si_O_Si_bridges": 40, "oxygens_on_one_Si": 16, "O_O_bonds": 0}, "structure_from_the_learned_potentials": {"cell_angstrom": [10.5, 10.5, 29.0], "elements": "O O Si O Si Si Si O O O O Si O O O O O O O Si O Si O Si O Si Si O O Si O Si O O O O O Si O O Si O Si Si O O Si O O O O Si Si O O O Si O Si O O O O O O O O Si O Si Si O O O O O Hf O O Hf Hf Hf O O Hf O O O O O Hf O O Hf Hf Hf Hf O O O O O Hf O Hf O O O Hf O O O O O O O Hf Hf Hf Hf Hf O Hf Hf O O O O O O Hf O O Hf O O O Hf O O Hf O O O Li Li Ba O Ba Ba O Li O O Li O O Ba", "tags": "10101110010010010110101010010010010000111011101000000100111001110110001011212111111121122221121212111121122121122222111111212111111121111221111111111111111111", "positions_angstrom": [[5.432, 8.922, 12.023], [4.858, 1.587, 7.638], [5.229, 7.17, 9.361], [4.294, 5.002, 6.716], [0.951, 4.092, 11.063], [6.85, 3.247, 17.842], [1.935, 0.428, 14.077], [9.667, 4.363, 6.12], [8.791, 8.791, 8.264], [1.562, 2.556, 10.892], [9.619, 6.216, 7.784], [8.195, 3.984, 6.741], [4.83, 6.587, 10.802], [8.882, 0.385, 5.169], [7.023, 5.058, 6.385], [10.35, 4.124, 9.842], [2.601, 3.229, 5.904], [3.239, 0.434, 15.035], [3.955, 3.195, 11.973], [2.325, 1.642, 6.005], [2.396, 9.736, 17.442], [7.65, 1.052, 6.015], [1.11, 9.634, 13.68], [9.894, 7.629, 8.52], [2.588, 0.993, 12.599], [5.708, 5.776, 6.973], [1.197, 8.036, 6.244], [9.298, 6.808, 12.724], [0.794, 8.129, 7.842], [0.125, 5.529, 6.69], [7.844, 8.184, 11.18], [8.999, 10.402, 8.269], [2.305, 1.253, 7.608], [2.893, 8.162, 11.501], [0.942, 1.291, 5.262], [7.701, 0.554, 7.567], [5.988, 5.991, 8.56], [3.509, 1.893, 8.515], [5.997, 8.584, 9.491], [6.991, 0.231, 10.819], [4.318, 7.694, 11.984], [0.524, 9.231, 5.392], [6.584, 9.171, 10.901], [3.028, 2.059, 11.412], [0.241, 4.18, 12.5], [8.339, 3.732, 8.338], [4.788, 6.688, 14.885], [3.242, 3.494, 8.525], [4.696, 9.592, 7.081], [5.389, 7.23, 6.311], [7.774, 2.646, 5.962], [4.857, 0.524, 6.38], [4.173, 8.086, 6.989], [8.252, 5.446, 10.609], [3.883, 7.493, 8.482], [3.593, 0.827, 5.396], [8.756, 4.012, 9.89], [8.431, 7.697, 17.079], [8.86, 6.89, 11.213], [1.544, 5.079, 7.35], [6.196, 0.616, 5.482], [8.21, 2.722, 10.78], [3.566, 1.283, 10.026], [10.064, 7.396, 10.127], [0.556, 6.672, 5.623], [9.309, 0.504, 9.725], [2.098, 5.178, 10.843], [10.387, 0.167, 5.749], [2.803, 8.039, 6.128], [2.924, 4.26, 7.12], [8.409, 1.078, 11.018], [10.269, 0.291, 7.359], [5.103, 2.755, 20.587], [8.542, 1.084, 21.019], [6.148, 4.512, 22.007], [10.008, 2.738, 18.491], [1.874, 6.258, 22.984], [5.1, 6.256, 20.573], [6.154, 8.431, 17.773], [1.578, 6.128, 19.286], [6.747, 6.502, 17.373], [10.382, 2.248, 16.364], [4.283, 8.138, 15.434], [8.536, 8.039, 20.978], [9.559, 1.01, 22.762], [7.529, 2.878, 19.331], [10.196, 9.66, 18.425], [6.147, 1.012, 22.014], [8.345, 2.76, 23.109], [3.203, 8.01, 22.945], [7.036, 6.264, 21.389], [3.756, 2.993, 16.366], [1.562, 2.093, 17.399], [1.874, 9.756, 22.988], [4.142, 8.001, 21.11], [7.037, 2.761, 21.389], [1.55, 2.658, 19.393], [8.343, 6.254, 23.104], [7.647, 6.232, 19.32], [4.894, 10.384, 17.15], [10.384, 4.044, 15.646], [10.102, 6.132, 18.37], [9.56, 4.51, 22.749], [2.02, 5.84, 17.378], [3.379, 1.151, 16.977], [3.199, 1.008, 22.935], [0.122, 2.752, 22.046], [3.174, 8.019, 19.242], [7.037, 9.762, 21.392], [3.213, 1.189, 19.162], [2.647, 6.233, 21.128], [8.342, 9.756, 23.115], [0.121, 6.258, 22.048], [0.121, 9.756, 22.057], [6.146, 8.012, 22.016], [0.834, 4.505, 23.822], [4.143, 4.5, 21.097], [4.134, 1.009, 21.066], [6.925, 10.328, 17.086], [9.142, 4.517, 19.094], [3.785, 4.767, 17.273], [8.056, 4.259, 17.271], [9.559, 8.01, 22.758], [9.183, 7.951, 18.924], [3.201, 4.512, 22.934], [6.908, 9.952, 15.234], [5.714, 4.383, 17.943], [2.641, 9.768, 21.122], [6.445, 1.874, 17.172], [4.706, 6.541, 17.582], [4.132, 8.484, 17.437], [5.113, 9.754, 20.534], [0.833, 1.01, 23.831], [9.264, 0.834, 19.065], [7.738, 9.933, 19.251], [8.903, 0.907, 16.965], [8.525, 4.507, 21.031], [1.873, 2.757, 22.982], [0.832, 8.004, 23.829], [0.656, 7.886, 19.764], [1.617, 9.631, 19.27], [2.639, 2.735, 21.162], [0.609, 4.44, 19.898], [0.658, 0.912, 19.912], [3.883, 4.764, 11.02], [2.225, 6.86, 10.321], [2.371, 3.846, 14.062], [3.104, 4.361, 19.222], [1.009, 9.902, 11.164], [8.68, 4.586, 13.79], [9.165, 0.632, 12.322], [0.321, 5.579, 16.658], [4.59, 6.768, 13.263], [3.817, 5.475, 15.305], [4.999, 9.858, 14.811], [0.88, 1.505, 14.769], [6.334, 6.339, 15.33], [9.059, 9.175, 14.225]]}, "structure_after_r2SCAN": {"cell_angstrom": [10.5, 10.5, 29.0], "elements": "O O Si O Si Si Si O O O O Si O O O O O O O Si O Si O Si O Si Si O O Si O Si O O O O O Si O O Si O Si Si O O Si O O O O Si Si O O O Si O Si O O O O O O O O Si O Si Si O O O O O Hf O O Hf Hf Hf O O Hf O O O O O Hf O O Hf Hf Hf Hf O O O O O Hf O Hf O O O Hf O O O O O O O Hf Hf Hf Hf Hf O Hf Hf O O O O O O Hf O O Hf O O O Hf O O Hf O O O Li Li Ba O Ba Ba O Li O O Li O O Ba", "tags": "10101110010010010110101010010010010000111011101000000100111001110110001011212111111121122221121212111121122121122222111111212111111121111221111111111111111111", "positions_angstrom": [[5.287, 8.901, 11.959], [4.858, 1.587, 7.638], [5.188, 7.126, 9.388], [4.294, 5.002, 6.716], [0.77, 3.794, 11.341], [7.277, 3.311, 17.854], [2.226, 0.473, 14.121], [9.667, 4.363, 6.12], [8.791, 8.791, 8.264], [1.6, 2.391, 11.015], [9.619, 6.216, 7.784], [8.195, 3.984, 6.741], [4.676, 6.557, 10.798], [8.882, 0.385, 5.169], [7.023, 5.058, 6.385], [10.342, 3.927, 9.979], [2.601, 3.229, 5.904], [3.545, 0.44, 15.056], [4.042, 3.231, 11.851], [2.325, 1.642, 6.005], [2.791, 9.776, 17.457], [7.65, 1.052, 6.015], [1.298, 9.725, 13.784], [9.894, 7.629, 8.52], [2.88, 0.928, 12.613], [5.708, 5.776, 6.973], [1.197, 8.036, 6.244], [9.772, 6.682, 12.586], [0.794, 8.129, 7.842], [0.125, 5.529, 6.69], [7.762, 7.944, 11.469], [8.999, 10.402, 8.269], [2.305, 1.253, 7.608], [2.768, 7.854, 12.087], [0.942, 1.291, 5.262], [7.701, 0.554, 7.567], [5.988, 5.991, 8.56], [3.509, 1.893, 8.515], [6.102, 8.451, 9.551], [7.082, 0.048, 10.918], [4.315, 7.565, 12.112], [0.524, 9.231, 5.392], [6.598, 9.014, 11.0], [3.149, 2.026, 11.421], [-0.08, 3.641, 12.679], [8.339, 3.732, 8.338], [5.205, 6.698, 14.879], [3.242, 3.494, 8.525], [4.696, 9.592, 7.081], [5.389, 7.23, 6.311], [7.774, 2.646, 5.962], [4.857, 0.524, 6.38], [4.173, 8.086, 6.989], [8.278, 5.348, 10.655], [3.883, 7.493, 8.482], [3.593, 0.827, 5.396], [8.736, 3.892, 9.929], [8.808, 7.83, 17.078], [8.916, 6.777, 11.234], [1.544, 5.079, 7.35], [6.196, 0.616, 5.482], [8.15, 2.572, 10.742], [3.603, 1.261, 10.005], [9.998, 7.404, 10.118], [0.556, 6.672, 5.623], [9.349, 0.457, 9.725], [1.835, 4.992, 11.5], [10.387, 0.167, 5.749], [2.803, 8.039, 6.128], [2.924, 4.26, 7.12], [8.464, 0.961, 11.047], [10.269, 0.291, 7.359], [5.548, 2.825, 20.584], [8.981, 1.16, 21.013], [6.591, 4.583, 22.006], [10.435, 2.816, 18.52], [2.316, 6.329, 22.982], [5.55, 6.325, 20.564], [6.515, 8.505, 17.849], [2.019, 6.22, 19.291], [7.135, 6.613, 17.417], [10.772, 2.366, 16.388], [4.681, 8.151, 15.401], [8.972, 8.101, 20.971], [10.002, 1.08, 22.76], [7.958, 2.989, 19.339], [10.638, 9.737, 18.43], [6.59, 1.082, 22.013], [8.788, 2.83, 23.107], [3.646, 8.081, 22.944], [7.479, 6.335, 21.387], [4.144, 3.033, 16.362], [1.955, 2.149, 17.414], [2.317, 9.826, 22.986], [4.587, 8.071, 21.116], [7.48, 2.831, 21.388], [1.98, 2.736, 19.405], [8.786, 6.325, 23.103], [8.084, 6.305, 19.297], [5.278, 10.417, 17.066], [10.83, 4.178, 15.698], [10.536, 6.231, 18.347], [10.003, 4.581, 22.747], [2.478, 5.938, 17.382], [3.761, 1.201, 16.975], [3.642, 1.078, 22.933], [0.565, 2.822, 22.044], [3.602, 8.074, 19.247], [7.48, 9.832, 21.391], [3.643, 1.241, 19.152], [3.094, 6.301, 21.13], [8.785, 9.826, 23.113], [0.564, 6.328, 22.047], [0.564, 9.826, 22.056], [6.589, 8.082, 22.014], [1.277, 4.576, 23.82], [4.586, 4.57, 21.1], [4.578, 1.079, 21.07], [7.316, 10.384, 17.122], [9.587, 4.609, 19.08], [4.214, 4.803, 17.269], [8.498, 4.262, 17.222], [10.002, 8.081, 22.756], [9.62, 8.044, 18.925], [3.644, 4.582, 22.932], [7.275, 10.003, 15.272], [6.158, 4.47, 17.927], [3.091, 9.834, 21.13], [6.828, 1.928, 17.225], [5.113, 6.599, 17.536], [4.505, 8.529, 17.407], [5.558, 9.826, 20.534], [1.276, 1.081, 23.829], [9.711, 0.904, 19.064], [8.181, 9.994, 19.252], [9.303, 1.002, 16.984], [8.976, 4.597, 21.024], [2.315, 2.828, 22.98], [1.275, 8.075, 23.828], [1.077, 7.962, 19.791], [2.046, 9.704, 19.295], [3.087, 2.803, 21.161], [1.034, 4.533, 19.899], [1.093, 0.99, 19.931], [3.616, 4.808, 10.94], [1.219, 6.646, 12.078], [2.599, 3.961, 14.06], [3.538, 4.423, 19.22], [1.127, 9.918, 11.232], [8.76, 4.637, 14.134], [9.319, 0.487, 12.285], [0.792, 5.727, 16.664], [5.046, 6.695, 13.255], [4.258, 5.465, 15.297], [5.332, 9.934, 14.882], [1.263, 1.644, 14.789], [6.767, 6.401, 15.338], [9.313, 9.122, 14.26]]}, "run_times": ["melt and quench of 2 cells with the learned potential PET-MAD, 64 runs (158 atoms): 1,966 to 4,964 s each on 4 vCPUs (AMD EPYC, Intel Xeon).", "r²SCAN relaxation, 126 runs (158 atoms): 101 to 1,729 s each on 16 vCPUs (AMD EPYC, Intel Xeon).", "HSE06 single point, 4 runs (158 atoms): 410 to 620 s each on 16 vCPUs (AMD EPYC)."]}